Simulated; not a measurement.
{"formula": "TlBiS2", "space_group": "R-3m", "property": "point defect", "of": {"defect": "interstitial H"}, "method": {"name": "DD-RSH-CAM supercell at one k-point, with the atoms held where r²SCAN+rVV10 left them after a search in PBEsol, and corrected for its size", "program": "VASP 6.6.1, with our DFT code for the band gap and the permittivities, and pydefect 0.10.1 for the correction", "known_error": "Hydrogen's levels were 0.13 eV from measured ones on average in eight semiconductors."}, "notes": ["Charges from +1 to −1 were calculated, in a supercell of 48 atoms whose images lie 11.3 Å apart. There, at one mean-value k-point, away from Γ, VASP relaxed ten defect structures with PBEsol, and then, with r²SCAN+rVV10, the best at each charge that the defect held. A relaxation stops, often at its first step in the second functional, once it is predicted to gain under 4 meV more in the first or 8 meV in the second, and that gain is counted. One that runs out of steps may have up to 50 meV left. The size correction (after Kumagai and Oba) uses a static permittivity of 63 to 101 by axis.", "Only its likeliest places were calculated, so a lower one may have been missed. Only the nearest neighbours are listed, so longer bonds may be left out.", "A shallow level's depth isn't the hybrid's own, since the model takes its mass and permittivity from the study in r²SCAN.", "The remaining notes are on the crystal's structure and ground state.", "The ground state's two gaps alone don't show whether spin–orbit coupling has inverted the bands.", "Without spin–orbit coupling, the gap in r²SCAN+rVV10 of a compound of Pb, Bi or Po can be far wider than the real one, as it is in PbTe and Bi₂Te₃.", "With spin–orbit coupling a gap in r²SCAN+rVV10 is usually too narrow, unless the bands are inverted, so it needn't be nearer the real one than the gap without."], "structure": {"cell": {"a": 4.095, "c": 22.098}, "sites": [["Tl", "3a", 0, 0, 0], ["Bi", "3b", 0, 0, 0.5], ["S", "6c", 0, 0, 0.2376]], "relaxed_in": "r²SCAN+rVV10", "starting_structure": "a measured one from the Crystallography Open Database"}, "values": {"host_band_gap_eV": 0.68, "stable_charges": [1, 0], "transition_levels": [{"charges": "+1/0", "above_valence_band_eV": 0.68, "below_conduction_band_eV": 0.0, "kind": "shallow donor"}]}, "ground_state": {"method": "r²SCAN+rVV10", "program": "our DFT code", "energy_above_hull_meV_per_atom": 0, "magnetic_order": "none"}, "notes_on_the_results": {"notes": ["VASP then ran DD-RSH-CAM on three of the defect's structures and on the perfect cell, with the atoms held. Those are the states that were stable in r²SCAN or might become so, and the hybrid hasn't tested any other charge. The valence-band top is the perfect cell's highest level, moved by r²SCAN's step from its k-point to the true top, and the gap of 0.7 eV is DD-RSH-CAM's by our DFT code. These values leave out spin–orbit coupling, which narrows the ground state's gap by 0.52 eV. DD-RSH-CAM's share of exact exchange falls from 100% at short range to 8% at long range, which is the inverse of the crystal's electronic permittivity, and is half way between at 0.4 Å.", "As the Fermi level rises through the gap, the defect's charge goes from +1 to 0. (+1/0) is shallow: no deeper state of its electron was found, and a hydrogen-like model with a calculated band mass of 0.2 free-electron masses binds it by under 0.01 eV. No negative state was found to be stable in the gap (though the crossing (+1/−1) lies only 0.23 eV inside the conduction band).", "Counting from the valence-band top, the study from r²SCAN+rVV10's energies, in HSE06's gap of 0.8 eV, has (+1/−1) at 0.78 eV. That puts (+1/−1) 0.05 eV below HSE06's conduction-band bottom.", "At a charge of +1, it has 1 S at 1.36 Å."]}, "run_times": {"this_property": ["Our DFT code, r²SCAN DFPT permittivity and Born charges with their ground state (4 atoms, 392 k-points, further k-points of its own for the field's response): 15 s on 16 vCPUs (AMD EPYC).", "Our DFT code, RPA@r²SCAN dielectric matrix at one q-point with its ground state (4 atoms, 4 k-points, 960 empty bands, 150 eV screening cutoff): 5 s on 16 vCPUs (Intel Xeon).", "Our DFT code, DD-RSH-CAM single point (4 atoms, 196 k-points): 25 s on 16 vCPUs (Intel Xeon).", "Our DFT code, DD-RSH-CAM's screened stand-in single point with band energies (4 atoms, 196 k-points, bands at 1 k-point): 29 s on 16 vCPUs (AMD EPYC).", "Our DFT code, r²SCAN single point, 2 runs (4 atoms): 3 s (100 k-points) and 3 s (392 k-points) on 4 vCPUs (AMD EPYC).", "Our DFT code, r²SCAN single point with band energies, 2 runs (4 atoms, 256 k-points): 3 s (bands at 14 k-points) and 5 s (bands at 150 k-points) on 4 vCPUs (AMD EPYC).", "Our DFT code, HSE06 single point with band energies (4 atoms, 196 k-points, bands at 1 k-point): 44 s on 16 vCPUs (Intel Xeon).", "Our DFT code, r²SCAN single point with band energies (4 atoms, 196 k-points, bands at 4 k-points): 7 s on 4 vCPUs (Intel Xeon).", "Our DFT code, r²SCAN DFPT Γ-point phonons, permittivity and Born charges with their ground state (4 atoms, 392 k-points, further k-points of its own for the field's response): 30 s on 16 vCPUs (Intel Xeon).", "Our DFT code, r²SCAN DFPT Γ-point phonons with their ground state (4 atoms, 1,728 k-points): 38 s on 16 vCPUs (Intel Xeon).", "pydefect, finite-size charge corrections, 12 runs: 2 to 4 s each on 4 vCPUs, summing to 31 s.", "Its runs, timed or not, include those on the perfect crystal, and the semilocal search for the defect's structures."]}}